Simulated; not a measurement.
{"formula": "CdS", "space_group": "F-43m", "property": "a dopant's or impurity's charge states, levels and formation energy", "of": {"defect": "Be on Cd's site"}, "series": ["Guests on Cd's site in CdS (F-43m)", "Be on Cd's site in different crystals"], "results": {"r²SCAN": {"method": {"name": "r²SCAN supercell at one k-point, searched from several starting structures in PBEsol, corrected for its size, and set against HSE06's band edges, with the energies of the states that are stable or nearly so from a larger supercell of 128 atoms", "program": "VASP 6.6.1 for the supercells and the alignment of the band edges, and our DFT code for the host's permittivities, gap in HSE06 and competing phases, with our own scripts for the search, the relaxations and the size correction", "known_error": "As it's run here, against 16 measured levels of s and p elements on a site (12 in Si or Ge), this method was 0.09 eV off on average, or 7% of the gap (34% at worst), where guessing mid-gap is 31% off. That passed our mark. It gave no value for 2 more. The tests of the method as it's run here weren't blind: the calculation, and our rules for which values count, were refined after results on those cases had been seen, though nothing was fitted to them. Formation energies were checked only for 8 interstitial 3d metals in Si, and were 0.43 eV (16%) from measured ones on average, and mostly too low.", "formation_energies": "They are VASP's, all raised by 0.08 eV, which is our DFT code's difference from it on single points at a charge of 0, each with its own elements. That is because VASP's PAW files here are lighter."}, "values": {"host_band_gap_in_HSE06_eV": 2.11, "stable_charges": [0], "transition_levels": [], "formation_energy_with_fermi_level_at_valence_band_top_eV": {"+2": 0.73, "0": 0.57}, "formation_energy_with_fermi_level_in_mid_gap_eV": 0.57, "growth_for_these_energies": {"favours_the_defect": "most", "chemical_potentials_from_elements_at_0_K_eV": {"Be": -0.83, "Cd": 0.0}, "in_equilibrium_with": ["solid BeS from the Materials Project"]}}, "bader_charges": {"method": "Bader's partition of r²SCAN's density in our DFT code, on VASP's structures and spins, in units of e. They are usually much smaller than formal charges.", "by_the_cell's_charge": {"0": {"guest": 1.68, "atom_that_it_replaces": 0.94, "nearest_neighbours": [{"element": "S", "count": 4, "mean_charge": -1.12, "in_the_perfect_crystal": -0.94}]}}}, "second_code": {"method": "Our DFT code repeated the stable states in r²SCAN as single points on VASP's structures and spins, with its own PAW files and its own energies of the elements. It then searched each for a lower electronic state, with the spin free and the atoms held. The structures, the band edges, any change in a larger supercell and any hydrogen-like estimate are taken from the first calculation, so those aren't checked.", "formation_energy_from_the_elements_in_mid_gap": {"VASP_eV": -0.33, "dft_eV": -0.25, "difference_as_percent": 24.3}, "search_by_charge": {"0": "It found no state more than 0.05 eV lower."}}}, "HSE06": {"method": {"name": "HSE06 supercell at one k-point, with the atoms relaxed from where r²SCAN left them after a search in PBEsol, and corrected for its size, with r²SCAN's changes of energy in a larger supercell of 128 atoms", "program": "Our DFT code, after the semilocal runs in VASP 6.6.1, with our own scripts for the search, the relaxations and the size correction", "known_error": "As it's run here, against 18 measured levels of s and p elements on a site (13 in Si or Ge), this method was 0.08 eV off on average, or 9% of the gap (36% at worst), and mostly too high, where guessing mid-gap is 32% off. That passed our mark. The tests of the method as it's run here weren't blind: the calculation, and our rules for which values count, were refined after results on those cases had been seen, though nothing was fitted to them."}, "values": {"host_band_gap_eV": 2.11, "stable_charges": [2, 0], "further_charges_may_be_stable": true, "transition_levels": [{"charges": "+2/0", "above_valence_band_eV": 0.05, "below_conduction_band_eV": 2.06}]}}, "DD-RSH-CAM": {"method": {"name": "DD-RSH-CAM supercell at one k-point, with the atoms relaxed from where r²SCAN left them after a search in PBEsol, and corrected for its size, with r²SCAN's changes of energy in a larger supercell of 128 atoms", "program": "Our DFT code, after the semilocal runs in VASP 6.6.1, with our own scripts for the search, the relaxations and the size correction", "known_error": "As it's run here, against 16 measured levels of s and p elements on a site (13 in Si or Ge), this method was 0.10 eV off on average, or 10% of the gap (42% at worst), and mostly too high, where guessing mid-gap is 31% off. That passed our mark. It gave no value for 2 more. The tests of the method as it's run here weren't blind: the calculation, and our rules for which values count, were refined after results on those cases had been seen, though nothing was fitted to them."}, "values": {"host_band_gap_eV": 2.68, "stable_charges": [2, 0], "further_charges_may_be_stable": true, "transition_levels": [{"charges": "+2/0", "above_valence_band_eV": 0.38, "below_conduction_band_eV": 2.3}]}}}, "agreement": "The functionals r²SCAN, HSE06 and DD-RSH-CAM disagree on whether this defect can turn positive (a donor level): in r²SCAN it is stable at a charge of 0; in HSE06 and DD-RSH-CAM at +2 and 0. A level counts here however deep it is, and needn't dope the crystal. Further charges may be stable in HSE06 and DD-RSH-CAM. The one level that can be compared is (+2/0): HSE06 and DD-RSH-CAM put it 2% and 14% of the way up their gaps, and differ by 12% of the gap. These results aren't independent: the hybrids start from r²SCAN's structures and spins, or from each other's, and try no other charge, and r²SCAN takes HSE06's band edges.", "formation_energy_from_the_elements_in_mid_gap": {"about": "The guest comes from its element at 0 K, and any atom that it replaces returns to its own, so no compound limits their chemical potentials. The Fermi level is in the middle of HSE06's gap, and each method has its own lowest charge there. The elements have r²SCAN's structures and magnetic orders in each method, but for weak moments and moves worth under 0.05 eV, and any change that r²SCAN found in a larger supercell is added in each. Unless it's noted otherwise, the r²SCAN and rev-vdW-DF2 values are VASP's, shifted by our DFT code's difference from it on single points in r²SCAN. The HSE06 value comes from the same code and supercells as its levels, with no dispersion forces. The rev-vdW-DF2 value comes from single points in VASP on r²SCAN's structures and spins, at each charge within 0.5 eV of the lowest in r²SCAN. HSE06's and rev-vdW-DF2's formation energies haven't been checked against measurements.", "r²SCAN": {"program": "VASP, shifted towards our DFT code", "charge": 0, "energy_eV": -0.25}, "HSE06": {"program": "our DFT code", "charge": 0, "energy_eV": -0.24, "by_charge_with_fermi_level_at_valence_band_top_eV": {"+2": -0.34, "0": -0.24}}, "rev-vdW-DF2": {"program": "VASP, shifted towards our DFT code", "charge": 0, "energy_eV": -0.51}, "agreement": {"on_the_sign": "they agree", "spread_eV": 0.27, "spread_as_percent_of_the_mean_size": 81}}, "explaining_quantities": {"about": "These are for the first supercell, and the charges that came out stable, except those whose energy is only an estimate. Each functional relaxes from the last one's structure, and stops once it's predicted to gain under 8 meV more (16 in r²SCAN, after its first step), so distances may be a few hundredths of an Å off its own minimum, or still the last one's. One k-point can split bonds that should be equal, by as much as 6% for a soft centre in a narrow gap, and so a splitting of that size doesn't show a real distortion. A guest's move off its site may be false too. Orbitals are Kohn–Sham ones at the supercell's one k-point, which misses the band edges, and count from that functional's own valence-band top with no correction for the cell's charge, so they aren't transition levels. The nearest atoms needn't all be bonded.", "host_band_edges_on_r²SCAN's_structure_with_the_mean_potentials_aligned": {"r²SCAN": {"valence_band_top_eV": 0.0, "conduction_band_bottom_eV": 1.53}, "HSE06": {"valence_band_top_eV": -0.39, "conduction_band_bottom_eV": 1.72}}, "host_static_permittivity_in_r²SCAN_principal_values": [9.1, 9.1, 9.1], "r²SCAN": {"moments_and_shares": "within VASP's atomic spheres", "nearest_atoms_of_the_replaced_atom_Å": {"S": [2.54, 2.54, 2.55, 2.55]}, "by_charge": {"0": {"no_atom_moved_in_this_functional": true, "nearest_atoms_Å": {"S": [2.21, 2.22, 2.22, 2.23]}, "guest_off_its_site_Å": 0.02, "largest_move_of_a_host_atom_Å": 0.34, "the_cell's_moment_μB": 0, "highest_filled_orbital": {"eV": -0.1, "percent_on_the_guest": 0}, "lowest_empty_orbital": {"eV": 2.37, "percent_on_the_guest": 1}}}}, "HSE06": {"moments_and_shares": "Hirshfeld's and Voronoi's, in our DFT code", "nearest_atoms_of_the_replaced_atom_Å": {"S": [2.54, 2.54, 2.55, 2.55]}, "by_charge": {"+2": {"nearest_atoms_Å": {"S": [2.1, 2.1, 2.16, 2.19]}, "guest_off_its_site_Å": 0.38, "largest_move_of_a_host_atom_Å": 1.05, "the_cell's_moment_μB": 0, "highest_filled_orbital": {"eV": -0.17, "percent_on_the_guest": 0}, "lowest_empty_orbital": {"eV": 2.53, "percent_on_the_guest": 1}}, "0": {"no_atom_moved_in_this_functional": true, "nearest_atoms_Å": {"S": [2.21, 2.22, 2.22, 2.23]}, "guest_off_its_site_Å": 0.02, "largest_move_of_a_host_atom_Å": 0.34, "the_cell's_moment_μB": 0, "highest_filled_orbital": {"eV": -0.12, "percent_on_the_guest": 0}, "lowest_empty_orbital": {"eV": 2.98, "percent_on_the_guest": 1}}}}, "DD-RSH-CAM": {"moments_and_shares": "Hirshfeld's and Voronoi's, in our DFT code", "nearest_atoms_of_the_replaced_atom_Å": {"S": [2.54, 2.54, 2.55, 2.55]}, "by_charge": {"+2": {"nearest_atoms_Å": {"S": [2.1, 2.1, 2.16, 2.19]}, "guest_off_its_site_Å": 0.38, "largest_move_of_a_host_atom_Å": 1.05, "the_cell's_moment_μB": 0, "highest_filled_orbital": {"eV": -0.17, "percent_on_the_guest": 0}, "lowest_empty_orbital": {"eV": 3.08, "percent_on_the_guest": 1}}, "0": {"nearest_atoms_Å": {"S": [2.2, 2.21, 2.21, 2.21]}, "guest_off_its_site_Å": 0.02, "largest_move_of_a_host_atom_Å": 0.35, "the_cell's_moment_μB": 0, "highest_filled_orbital": {"eV": -0.13, "percent_on_the_guest": 0}, "lowest_empty_orbital": {"eV": 3.6, "percent_on_the_guest": 1}}}}}, "structure": {"host": {"relaxed_in": "r²SCAN", "relaxed_by": "our DFT code", "cell": {"a": 5.878}, "sites": [["Cd", "4a", 0, 0, 0], ["S", "4c", 0.25, 0.25, 0.25]], "starting_structure": "a measured one from the Crystallography Open Database"}, "defect_in_r²SCAN": {"supercell_vectors_Å": [[-8.816, 0.0, 8.816], [0.0, 8.816, 8.816], [-8.816, 8.816, 0.0]], "the_16_nearest_atoms_from_the_guest_by_charge_Å": {"0": [["S", 1.28, 1.29, 1.26], ["S", -1.27, 1.29, -1.28], ["S", 1.29, -1.27, -1.29], ["S", -1.29, -1.28, 1.29], ["Cd", 2.88, -2.86, -0.02], ["Cd", -2.88, -2.86, 0.01], ["Cd", 2.88, 0.04, 2.87], ["Cd", 0.01, -2.86, -2.89], ["Cd", -0.01, -2.87, 2.88], ["Cd", -2.88, 0.01, 2.88], ["Cd", -2.88, 0.04, -2.88], ["Cd", 0.01, 2.9, 2.87], ["Cd", -2.88, 2.9, -0.01], ["Cd", 2.89, 0.01, -2.9], ["Cd", -0.02, 2.9, -2.88], ["Cd", 2.88, 2.9, 0.0]]}}}, "notes": {"on all the methods": ["Charges from +2 to −2 were calculated, in a supercell of 54 atoms whose images lie 12.5 Å apart. There, at one mean-value k-point, away from Γ, VASP relaxed 34 defect structures with PBEsol, and then, with r²SCAN, the best at each charge that the defect held. A relaxation stops, often at its first step in the second functional, once it is predicted to gain under 4 meV more in the first or 8 meV in the second (16 after its first step), and that gain is counted. One that runs out of steps may have up to 50 meV left. The size correction (after Kumagai and Oba) uses a static permittivity of 9.1. Of the structures in PBEsol, 16 began from random distortions, at charges of +2 and 0, and twelve of these came to no usable end. Where PBEsol left other forms near the best there, the lowest few were relaxed in r²SCAN too. Last, one in PBEsol began from the best structure of a nearby charge. That stage found no clearly lower state that is counted.", "An electron that might trap itself beside it wasn't sought.", "Only the nearest neighbours are listed, so longer bonds may be left out.", "Every value leaves out spin–orbit coupling, which in r²SCAN narrows the host's gap by 0.02 eV (1%).", "The host was relaxed with its symmetry kept. On a coarser k-mesh that both codes took, VASP's gap with the supercell's PAW files differs from our DFT code's in HSE06 by −0.006 eV (−0.3%), and in DD-RSH-CAM by +0.008 eV (+0.3%).", "DD-RSH-CAM's share of exact exchange comes from the electronic permittivity in r²SCAN, and wasn't made self-consistent. Fitted to the screening in the random-phase approximation on r²SCAN's bands, its inverse range is 1.23 Å⁻¹.", "The search can still miss a lower structure. In 91 settled defects of a random sample, twelve further random starting structures at each charge that they held lowered the least energy at some Fermi level by over 0.1 eV in 11, in r²SCAN's first supercell. The median of those falls was 0.4 eV (17% of the gap), and the largest 1.9 eV. Counting unstable charges too, 27 of 424 states fell by over 0.1 eV. This record's values include no such further random structures.", "To scale any error here, 0.1 eV is 4.7% of this crystal's gap in HSE06. The tests and other runs of ours that the methods' notes cite mostly used earlier builds of the programs."], "on r²SCAN": ["Aligned by the mean electrostatic potential, HSE06's valence-band top lies 0.39 eV below r²SCAN's, and its conduction-band bottom 0.19 eV above r²SCAN's, whose gap is 1.53 eV with the supercell's settings. Unless it is said below, a deep level stays put while those edges move, so its depth changes by that edge's shift.", "With r²SCAN, VASP also relaxed the states that are stable or nearly so in a larger supercell, of 128 atoms whose images lie 16.6 Å apart, and corrected them likewise. That changed their energies by −0.15 eV at +2 and −0.12 eV at 0. The results include those changes, while the structures are the first cell's. Any other charge takes the change of the nearest one that was repeated. Counting from the valence-band top, the first cell alone gave no level in the gap. A still larger cell might move the formation energy by up to as much again, either way.", "The defect is neutral at every Fermi level, with no level in the gap. No positive state was found to be stable in the gap (though the crossing (+2/0) lies only 0.08 eV inside the valence band).", "At a charge of 0, it has 4 S at 2.22 Å, where Cd had 4 S at 2.55 Å.", "At a charge of +2 it or the atoms near it can rearrange, but the best such structure that was found misses being stable by 0.16 eV where it comes nearest: it has 4 S at 2.10 to 2.19 Å, where Cd had 4 S at 2.55 Å, and lies 0.4 Å off the site, and 2 S atoms have moved 1.0 to 1.1 Å towards the defect's site, and two S have formed a bond of 2.10 Å.", "The chemical potentials rest on energies at 0 K in r²SCAN, by our DFT code, of the elements, the host and any competing phases, each relaxed within its symmetry and searched for lower magnetic states in small cells. Those phases were picked from lists of known and predicted crystals by earlier calculations and learned potentials' estimates, so one may have been missed. Unmeasured cells that seem to be only the host with a little of the guest weren't counted.", "The formation energy depends only on the difference between the two chemical potentials, and other pairs may give the same."], "on HSE06": ["Our DFT code then relaxed the perfect cell and two of the defect's structures in HSE06, on the same lattice. The perfect cell's atoms hardly moved. The valence-band top is the perfect cell's highest level, moved by HSE06's step from its k-point to the true top, and the gap of 2.1 eV is HSE06's by our DFT code.", "At each structure's end our DFT code searched for a lower electronic state, with the net spin free. The atoms were held in that search, so it can miss a state that is lower only once they have moved. For the states that count it found none more than 0.03 eV lower.", "With r²SCAN, VASP also relaxed the states that are stable or nearly so in a larger supercell, of 128 atoms whose images lie 16.6 Å apart, and corrected them likewise. That changed their energies by −0.15 eV at +2 and −0.12 eV at 0. HSE06 wasn't run in that cell, and its energies at those charges are given the same changes. Any other charge takes the change of the nearest one that was repeated.", "As the Fermi level rises through the gap, the defect's charge goes from +2 to 0. (+2/0) lies 0.05 eV above the valence-band top and 2.06 eV below the conduction-band bottom. It takes more than one electron at once, and there the charge +1 lies at most 0.05 eV higher (which is what a free hole adds to the charge of 0), so the size of any negative U isn't known. No negative state was found to be stable in the gap.", "Counting from the valence-band top, the study from r²SCAN's energies, in the same gap, has no level in the gap.", "At a charge of 0, it has 4 S at 2.22 Å, where Cd had 4 S at 2.55 Å. At a charge of +2, it has 4 S at 2.10 to 2.19 Å, where Cd had 4 S at 2.55 Å, and lies 0.4 Å off the site, and 2 S atoms have moved 1.0 Å towards the defect's site, and two S have formed a bond of 2.10 Å.", "The defect's own relaxation in HSE06 gained 0.01 eV at +2 and 0.00 eV at 0.", "That near the valence-band top, and at so high a charge, (+2/0) may not lie in the gap at all, given the error of the correction for the cell's size.", "This Be has no valence electron left to give once the defect's charge is 0, so at +2 the further holes are on the host's atoms."], "on DD-RSH-CAM": ["Our DFT code then relaxed the perfect cell and two of the defect's structures in DD-RSH-CAM, on the same lattice. The perfect cell's atoms hardly moved. The valence-band top is the perfect cell's highest level, moved by DD-RSH-CAM's step from its k-point to the true top, and the gap of 2.7 eV is DD-RSH-CAM's by our DFT code. DD-RSH-CAM's share of exact exchange falls from 100% at short range to 18% at long range, which is the inverse of the crystal's electronic permittivity, and is half way between at 0.4 Å.", "At each structure's end our DFT code searched for a lower electronic state, with the net spin free. The atoms were held in that search, so it can miss a state that is lower only once they have moved. For the states that count it found none more than 0.03 eV lower.", "With r²SCAN, VASP also relaxed the states that are stable or nearly so in a larger supercell, of 128 atoms whose images lie 16.6 Å apart, and corrected them likewise. That changed their energies by −0.15 eV at +2 and −0.12 eV at 0. DD-RSH-CAM wasn't run in that cell, and its energies at those charges are given the same changes. Any other charge takes the change of the nearest one that was repeated.", "As the Fermi level rises through the gap, the defect's charge goes from +2 to 0. (+2/0) lies 0.38 eV above the valence-band top and 2.30 eV below the conduction-band bottom. It takes more than one electron at once, and there the charge +1 lies at most 0.38 eV higher (which is what a free hole adds to the charge of 0), so the size of any negative U isn't known. No negative state was found to be stable in the gap.", "Counting from the valence-band top, the study from r²SCAN's energies, in HSE06's gap of 2.1 eV, has no level in the gap.", "At a charge of 0, it has 4 S at 2.21 Å, where Cd had 4 S at 2.55 Å. At a charge of +2, it has 4 S at 2.10 to 2.19 Å, where Cd had 4 S at 2.55 Å, and lies 0.4 Å off the site, and 2 S atoms have moved 1.0 to 1.1 Å towards the defect's site, and two S have formed a bond of 2.09 Å.", "The defect's own relaxation in DD-RSH-CAM gained 0.01 eV at +2 and 0.01 eV at 0.", "This Be has no valence electron left to give once the defect's charge is 0, so at +2 the further holes are on the host's atoms."]}, "run_times": ["HSE06 single point, with a search for lower states, in our DFT code (54 atoms): 143 s on 8 vCPUs (AMD EPYC).", "HSE06 relaxation, with a search for lower states, in our DFT code, 3 runs (54 atoms): 67 to 337 s each on 8 vCPUs (AMD EPYC, Intel Xeon).", "HSE06 band edges of the host in our DFT code (2 atoms): 5 s on 16 vCPUs (AMD EPYC).", "DD-RSH-CAM single point, with a search for lower states, in our DFT code (54 atoms): 201 s on 8 vCPUs (AMD EPYC).", "DD-RSH-CAM relaxation, with a search for lower states, in our DFT code, 3 runs (54 atoms): 152 to 765 s each on 8 vCPUs (AMD EPYC, Intel Xeon).", "DD-RSH-CAM band edges of the host in our DFT code (2 atoms): 7 s on 16 vCPUs (AMD EPYC).", "HSE06 single point of a reference in our DFT code, 2 runs (2 atoms): 12 to 17 s each on 8 vCPUs (AMD EPYC).", "r²SCAN single point, with a search for lower states, in our DFT code, 2 runs (54 atoms): 43 to 126 s each on 8 vCPUs (AMD EPYC, Intel Xeon).", "r²SCAN single point of a reference in our DFT code, 2 runs (2 atoms): 4 to 5 s each on 8 vCPUs (AMD EPYC)."]}